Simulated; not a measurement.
{"formula": "Na3Ca2YbBiSb2", "space_group": "Amm2", "property": "refractive index and optical absorption", "method": {"name": "r²SCAN+rVV10 by independent particles, moved to HSE06's gap, without excitons, local fields, phonons or spin–orbit coupling", "program": "dft"}, "notes": ["The remaining notes are on the crystal's structure and ground state.", "r²SCAN binds trivalent Yb too weakly, by about 0.6 eV for each Yb atom beyond its usual error, and divalent YbCl₂ by 0.4, in our tests against measurement.", "r²SCAN puts ytterbium's filled 4f states too high, so the real gap may be much wider than r²SCAN's.", "With spin–orbit coupling a gap in r²SCAN+rVV10 is usually too narrow, so it needn't be nearer the real one than the gap without."], "caution": "Some of these results are doubtful; see the notes after them.", "values": {"refractive_index_at_589_nm": null, "onset_of_direct_absorption_at_1_per_μm_eV": null}, "structure": {"cell": {"a": 4.686, "b": 13.768, "c": 7.995}, "sites": [["Na", "2a", 0, 0, 0], ["Na", "4d", 0, 0.1237, 0.3665], ["Ca", "4e", 0.5, 0.2104, 0.0331], ["Yb", "2b", 0.5, 0, 0.6614], ["Bi", "2b", 0.5, 0, 0.2476], ["Sb", "4d", 0, 0.1648, 0.7429]], "relaxed_in": "r²SCAN+rVV10", "starting_structure": "a calculated one from the Open Quantum Materials Database"}, "ground_state": {"method": "r²SCAN+rVV10", "program": "dft", "energy_above_hull_meV_per_atom": 28, "magnetic_order": "none"}, "notes_on_the_results": {"notes": ["The unshifted direct gap is under 0.15 eV. The dipoles grow as one over that gap, and a shift doesn't shrink them, so the absorption near the edge can be far too high. So none of the figures in these notes is given as a value.", "Optical spectrum by independent particles, in the DFT code with r²SCAN+rVV10, without excitons, local fields, phonons or spin–orbit coupling. Every transition is moved up by 0.97 eV, which makes the least direct gap 1.10 eV, as in HSE06. That is also its band gap.", "The transition across r²SCAN+rVV10's least direct gap, at Γ, is weak: its Kane energy 2|p|²/m is 0.18 eV, as a mean over polarisations (0.54 along a, 0.01 along b and 0.00 along c). That is summed over the 2 transitions within about 0.03 eV of the lowest. The first one at that point whose mean Kane energy is 1 eV or more lies 1.45 eV higher.", "Averaged over polarisations, absorption reaches 1 per μm (10⁴ cm⁻¹) at 1.10 eV, which is at the band gap of 1.10 eV, and 10 per μm at 2.00 eV. At 589 nm (2.10 eV) it is 7.7 per μm.", "Some polarisation reaches 1 per μm at 1.10 eV, and at 1.32 eV all of them do, a spread of 0.22 eV. By axis, it is first reached at 1.10 eV along a, 1.32 eV along b and 1.20 eV along c.", "Up to 8 eV, the mean ε₂, smoothed by 0.1 eV, has peaks of 2.5 at 2.0 eV and 18 at 4.1 eV.", "With the ions held, the mean permittivity is 8.73 in the static limit, for a long-wave index of 2.96 and a birefringence of 0.131. At 589 nm the mean refractive index is 2.87 (2.93 along a, 2.85 along b and 2.84 along c), with a birefringence of 0.083. That photon's energy lies above the direct gap, so the index there is the real part of a complex one, and can change fast with the wavelength. The mean index rises by 0.1671 from 656 to 486 nm, for an Abbe number of 11.2, which doesn't count, since the crystal absorbs at or near those wavelengths.", "Sunlight (AM1.5G) offers 44.3 mA/cm² above the band gap of 1.10 eV, of which a film 500 nm thick on a mirror, with no reflection at its front, absorbs 43.9. With only the radiative loss of a perfect absorber with that gap, the film's efficiency would be 32.6%.", "The shift exceeds the gap that it corrects, so the strength of the absorption near the edge is uncertain. With Bi, spin–orbit coupling could lower the edge by anything from almost nothing to about 1.2 eV, and no value from this spectrum is corrected for that. If p, d or f levels of Bi and Sb form a band edge, spin–orbit coupling mixes them, which can brighten a weak or forbidden transition, though not one that parity forbids, and can shrink the spread between polarisations. r²SCAN+rVV10 misplaces the f levels of Yb, so the transitions from or to them are unreliable.", "The remaining notes are on the crystal's structure and ground state.", "Spin–orbit coupling takes the ground state's density of states at the Fermi level from 0.00 to 4.17 per eV per atom."], "on_the_method": {"known_error": "Our tests don't cover a spectrum that fails its checks."}}, "run_times": {"this_property": ["HSE06 single point with band energies (9 atoms, 60 k-points, bands at 4 k-points): 4.0 min on 16 vCPUs (Intel Xeon).", "r²SCAN+rVV10 single point with independent-particle optics (9 atoms, 120 k-points, 60-point k-mesh for the optics, 120 bands, k·p interpolation between the k-points): 2.0 min on 4 vCPUs (Intel Xeon).", "r²SCAN+rVV10 single point with independent-particle optics (9 atoms, 120 k-points, 1 k-point for the optics, 28 empty bands): 1.7 min on 4 vCPUs (Intel Xeon).", "Together these used 79 vCPU-minutes."]}}